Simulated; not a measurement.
{"material": "A monolayer of CuYP₂S₆, of CuInP₂S₆'s type, with 180° walls", "series": ["180° walls in monolayers of CuInP₂S₆'s type, with X, Y and S: the element X changes", "180° walls in monolayers of CuInP₂S₆'s type, with Cu, X and S: the element X changes", "180° walls in monolayers of CuInP₂S₆'s type, with Cu, Y and X: the element X changes"], "method": "Plane-wave PAW DFT in VASP, with static nuclei and no spin or spin–orbit coupling, for a free-standing layer. The layer's type of structure is assumed, and it may never have been made in that form. Stripes of the two polarities, with two uncharged walls along the first lattice vector, are relaxed in r²SCAN+rVV10, PBEsol and LDA, each on its own uniform layer's lattice, at 600 eV and 5×2 k-points in the wider cell. The starts aren't shaken, so a wall may be at a minimum or at the top of its barrier to motion, and no reconstruction was searched for. The FFT grids are set by hand, so that compared runs share them, and VASP warns wherever one is under its accurate size.", "definitions": "The cell is hexagonal, with 10 atoms. The polar shift is the height of the mobile ion (Cu or Ag) over the middle of the chalcogens' two planes. A wall's energy is half the stripes' over the uniform layer's in the same cell, per length, and is negative if stripes are preferred. The stripes' stray fields and the layer's bending add to it, so it goes on changing with their width. It's a lone wall's only where the stripes reach nearly the whole uniform shift. Its width is twice the uniform shift over the steepest gradient between rows, and so can't be much under their spacing.", "known_errors": ["These walls weren't checked against measurements. Their energy follows the depth of the polar well, which differs widely between the methods."], "doubts": ["Some of these results are doubtful; see the notes after them."], "walls that start between two rows of mobile ions, in a period of 2 cells": {"they_relax_to_another_form": {"change": "The layer buckles, and mobile ions leave their usual sites or the other metal gains a seventh neighbour.", "its_energy_over_the_uniform_layer's_meV_per_cell": {"LDA": -75.3}}, "energy_of_a_wall_meV_per_A": {"r²SCAN+rVV10": -10.06, "PBEsol": -7.89}, "share_of_the_uniform_shift_that_the_stripes_reach": {"r²SCAN+rVV10": 1.06, "PBEsol": 1.06}, "r²SCAN+rVV10": {"distance_between_walls_A": 5.4, "polar_shift_of_each_row_A": [-1.329, 1.329], "polar_shift_with_no_walls_A": 1.26}}, "walls that start between two rows of mobile ions, in a period of 4 cells": {"they_relax_to_another_form": {"change": "The layer buckles, and mobile ions leave their usual sites or the other metal gains a seventh neighbour.", "its_energy_over_the_uniform_layer's_meV_per_cell": {"PBEsol": -57.8, "LDA": -84.5}}, "energy_of_a_wall_meV_per_A": {"r²SCAN+rVV10": -13.44}, "width_A": {"r²SCAN+rVV10": 5.3}, "share_of_the_uniform_shift_that_the_stripes_reach": {"r²SCAN+rVV10": 1.04}, "r²SCAN+rVV10": {"distance_between_walls_A": 10.7, "polar_shift_of_each_row_A": [-1.302, 1.312, 1.302, -1.312], "polar_shift_with_no_walls_A": 1.26}}, "r²SCAN+rVV10_structure_of_the_wider_stripes_with_walls_between_two_rows_of_mobile_ions": {"cell_A": [[5.3693, -3.1, 0.0], [21.4772, 12.3998, 0.0], [0.0, 0.0, 18.0]], "fractional_positions": {"Cu": "0.3483 0.0805 0.4311; 0.3222 0.3357 0.5794; 0.3296 0.5805 0.5689; 0.3349 0.8357 0.4206", "Y": "0.6575 0.1646 0.5142; 0.6607 0.4174 0.4905; 0.6842 0.6646 0.4858; 0.6698 0.9174 0.5095", "P": "0.0076 0.9993 0.5638; 0.0048 0.0004 0.4394; 0.9969 0.2518 0.5706; 0.0053 0.2487 0.4464; 0.9936 0.5004 0.5606; 0.9954 0.4993 0.4362; 0.0001 0.7487 0.5536; 0.9959 0.7518 0.4294", "S": "0.0378 0.0731 0.5945; 0.6983 0.0813 0.4046; 0.6757 0.0085 0.5913; 0.9814 0.9254 0.4023; 0.3032 0.9165 0.5908; 0.3277 0.9954 0.4028; 0.9683 0.3354 0.6000; 0.6861 0.3220 0.4111; 0.6821 0.2505 0.6055; 0.9938 0.1697 0.4173; 0.2969 0.1762 0.6099; 0.3169 0.2478 0.4158; 0.9766 0.5813 0.5954; 0.6699 0.5731 0.4055; 0.6907 0.4954 0.5972; 0.0308 0.4165 0.4092; 0.3170 0.4254 0.5977; 0.2905 0.5085 0.4087; 0.0260 0.8220 0.5889; 0.6902 0.8354 0.4000; 0.6920 0.7478 0.5842; 0.9984 0.6762 0.3901; 0.3274 0.6697 0.5827; 0.3157 0.7505 0.3945"}}, "notes_on_the_results": {"doubts": ["In PBEsol and LDA the wider stripes relax to another form, so no wall is given for those."]}, "run_times": ["r²SCAN+rVV10 relaxation in VASP, 2 runs (10 atoms): 647 to 1,608 s each on 16 vCPUs (AMD EPYC, Intel Xeon).", "r²SCAN+rVV10 relaxation in VASP, 7 runs (10 to 40 atoms): 575 to 14,513 s each on 32 vCPUs (AMD EPYC).", "PBEsol relaxation in VASP (10 atoms): 731 s on 8 vCPUs (AMD EPYC).", "PBEsol relaxation in VASP (10 atoms): 1,187 s on 16 vCPUs (AMD EPYC).", "PBEsol relaxation in VASP, 7 runs (20 to 40 atoms): 298 to 8,132 s each on 32 vCPUs (AMD EPYC, Intel Xeon).", "LDA relaxation in VASP (10 atoms): 883 s on 8 vCPUs (Intel Xeon).", "LDA relaxation in VASP, 7 runs (10 to 20 atoms): 347 to 3,159 s each on 16 vCPUs (AMD EPYC, Intel Xeon).", "LDA relaxation in VASP, 5 runs (40 atoms): 612 to 4,728 s each on 32 vCPUs (AMD EPYC, Intel Xeon)."]}